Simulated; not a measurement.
{"formula": "Na3Hg2RhO6", "space_group": "C2/m", "property": "Bader charges", "method": {"name": "r²SCAN, with Bader's analysis of the density", "program": "our DFT code", "known_error": "In our tests on over 100 crystals, our DFT code's and VASP's mean charges of an element differed by 0.01 e in the median, and by about 0.3 e at most, in perchlorates, where our DFT code's match a calculation with all the electrons."}, "notes": ["A Bader charge is not an oxidation state: in a salt it's usually smaller, and in an alloy it also counts how the atoms share the space.", "Our own script averages the atoms' charges, and gives any maximum of the density on a bond between two like atoms of a non-metal or metalloid to those atoms.", "The values leave out spin–orbit coupling.", "The remaining notes are on the crystal's structure and ground state.", "The magnetic orders were compared without spin–orbit coupling, which is strong on Rh, and can change which is lowest.", "r²SCAN can choose the wrong magnetic order, or give one to a crystal that really has none."], "caution": "The crystal's structure or ground state is in some doubt; see the notes after the results.", "values": {"mean_charges_e": {"Na": 0.87, "Hg": 0.94, "Rh": 1.78, "O": -1.05}, "mean_basin_volumes_Å3": {"Na": 8.1, "Hg": 18.8, "Rh": 10.3, "O": 13.5}}, "structure": {"cell": {"a": 5.926, "b": 9.923, "c": 5.675, "beta": 113.23}, "sites": [["Na", "2a", 0, 0, 0], ["Na", "4g", 0, 0.3319, 0], ["Hg", "4h", 0, 0.1694, 0.5], ["Rh", "2d", 0, 0.5, 0.5], ["O", "4i", 0.2874, 0, 0.6922], ["O", "8j", 0.2076, 0.3571, 0.727]], "relaxed_in": "r²SCAN", "starting_structure": "a calculated one from the Alexandria database"}, "ground_state": {"method": "r²SCAN", "program": "our DFT code", "energy_above_hull_meV_per_atom": 59, "magnetic_order": "antiferromagnetic"}, "notes_on_the_results": {"notes": ["The remaining notes are on the crystal's structure and ground state.", "Without a U, the gap in r²SCAN of a compound with moments on an open d shell can be several times too narrow."]}, "run_times": {"this_property": ["Our DFT code, r²SCAN single point with Bader charges (24 atoms, 324 k-points, spin-polarised): 2.0 min on 16 vCPUs (Intel Xeon)."]}}